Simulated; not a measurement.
{"formula": "C12H9ClN2S", "space_group": "P-1", "property": "band gap", "method": {"name": "HSE06, without phonons or spin–orbit coupling, but for the values that name the coupling", "program": "dft", "known_error": ""}, "notes": ["HSE06's band edges were sought on its k-mesh, at points where the ground state's bands lie at or near their edges, and where its own levels pointed to a narrower gap. So a place that symmetry doesn't fix is usually taken from those bands, and is only rough.", "Coordinates of k are in the reciprocal axes of the conventional cell."], "structure": {"cell": {"a": 6.933, "b": 7.555, "c": 10.327, "alpha": 92.74, "beta": 89.79, "gamma": 98.96}, "sites": [["C", "2i", 0.0272, 0.4534, 0.2361], ["C", "2i", 0.0888, 0.2956, 0.027], ["C", "2i", 0.1008, 0.7832, 0.0018], ["C", "2i", 0.0929, 0.5551, 0.3468], ["C", "2i", 0.1019, 0.1591, 0.8427], ["C", "2i", 0.1189, 0.0288, 0.312], ["C", "2i", 0.1583, 0.4043, 0.1425], ["C", "2i", 0.2164, 0.9768, 0.2068], ["C", "2i", 0.2926, 0.6074, 0.3653], ["C", "2i", 0.358, 0.4619, 0.1627], ["C", "2i", 0.4247, 0.0232, 0.1729], ["C", "2i", 0.426, 0.5621, 0.2739], ["H", "2i", -0.0095, 0.5954, 0.4174], ["H", "2i", 0.1287, 0.5867, 0.7778], ["H", "2i", 0.1802, 0.1146, 0.3929], ["H", "2i", 0.2366, 0.784, 0.951], ["H", "2i", 0.4367, 0.0996, 0.0849], ["H", "2i", 0.419, 0.3948, 0.7112], ["H", "2i", 0.4613, 0.4284, 0.0903], ["H", "2i", 0.4912, 0.9024, 0.1532], ["H", "2i", 0.5045, 0.1047, 0.2509], ["N", "2i", 0.0903, 0.8702, 0.1207], ["N", "2i", 0.2153, 0.258, 0.9289], ["S", "2i", 0.1309, 0.0505, 0.6942], ["Cl", "2i", 0.3764, 0.7353, 0.5042]], "relaxed_in": "r²SCAN+rVV10", "starting_structure": "a measured one from the Crystallography Open Database"}, "values": {"band_gap_eV": 3.73, "gap_type": "indirect", "valence_top_at": "zone-boundary point k = (0.5, 0, −0.5)", "conduction_bottom_at": "near k = (0.34, −0.49, 0.26)", "least_direct_gap_eV": 3.81, "least_direct_gap_at": "near k = (0.45, 0.26, 0.34)", "band_gap_with_spin_orbit_eV": 3.73}, "ground_state": {"method": "r²SCAN+rVV10", "program": "dft", "energy_above_hull_meV_per_atom": 275, "band_gap_eV": 3.06, "magnetic_order": "none"}, "notes_on_the_results": {"notes": ["Spin–orbit coupling doesn't change the gap in r²SCAN on this structure, and so is taken not to change HSE06's."]}, "run_times": {"this_property": ["HSE06 single point with band energies (50 atoms, 12 k-points, bands at 8 k-points): 34 s on 16 vCPUs (AMD EPYC).", "r²SCAN single point, 2 runs (50 atoms): 7 s (18 k-points) and 23 s (80 k-points) on 16 vCPUs (Intel Xeon).", "r²SCAN single point with band energies, 3 runs (50 atoms, 18 k-points): from 13 s (bands at 15 k-points) to 30 s (bands at 75 k-points) on 16 vCPUs (Intel Xeon), summing to 68 s.", "r²SCAN+SOC single point with band energies (50 atoms, 18 k-points, with a search for the band edges over many further k-points): 21 s on 16 vCPUs (AMD EPYC).", "Together these used 41 vCPU-minutes.", "Of these, the runs added for a study of the band edges with spin–orbit coupling (methods run: r²SCAN, r²SCAN+SOC) used 32 vCPU-minutes.", "A calculation may also rest on runs that weren't added for it."]}}